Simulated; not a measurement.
{"formula": "YIrB4", "space_group": "Pbam", "property": "orbital make-up of the electronic states", "method": {"name": "r²SCAN, with Löwdin's projections of the states", "program": "our DFT code", "known_error": "In our tests on 61 crystals, our DFT code and VASP agreed within 0.05 eV on a centre and 1 point on a share nine times in ten, but another choice of orbitals often changes a share by 10 to 60% of itself, and typically moves a centre by 0.1 eV, or by 0.3 for an early metal's d and 0.7 for a metal's p."}, "notes": ["Our DFT code projects the states on free atoms' orbitals, made orthogonal by Löwdin's method, and our own script averages over energy, so counts and shares are approximate.", "A shell's centre is the mean energy of the middle 80% of its filled states, over all its element's atoms, and its marks are the means around their 10% and 90% points. Its count includes its share of the bonds, so a formally empty shell has one too.", "Energies are from the Fermi level, and states are counted down to −12 eV, or −17 for Y 4d and B 2p. A shell may have gaps between its marks, so its centre is a mean and needn't be a level. Weight in a distant band can pull a mark far out, and the centre too.", "Densities of states are of both spins, and are converged to about 5%, except beside narrow peaks and in dips. Those at the Fermi level are averaged over about 0.1 eV, so beside a steep edge they take in its tail.", "The rest of the states lies in shells that aren't named, such as most elements' outer s, or in no orbital, as between the atoms. Most metals' empty p shells aren't projected on, so their neighbours' counts and shares take in part of that weight.", "The d shell of Y is wide enough to take in part of the neighbours' states, so its weight in the filled states and at the Fermi level can be too high.", "These states are calculated without spin–orbit coupling, which would split Ir 5d."], "values": {"filled_shells": {"Y 4d": {"electrons_per_atom": 2.0, "centre_eV": -4.73, "lower_mark_eV": -10.3, "upper_mark_eV": -1.2}, "Ir 5d": {"electrons_per_atom": 7.6, "centre_eV": -4.36, "lower_mark_eV": -7.7, "upper_mark_eV": -1.6}, "B 2p": {"electrons_per_atom": 2.5, "centre_eV": -5.29, "lower_mark_eV": -10.2, "upper_mark_eV": -1.9}}, "states_at_the_fermi_level_per_eV_per_atom": 0.18, "mean_states_per_eV_per_atom_in_ranges_from_the_fermi_level": {"−1.5 to 0 eV": 0.16, "−0.3 to 0 eV": 0.21, "0 to 0.3 eV": 0.2, "0 to 1.5 eV": 0.25}, "shares_at_the_fermi_level_percent": {"B 2p": 40, "Ir 5d": 34, "Y 4d": 20, "the rest": 6}, "states_at_the_fermi_level_per_eV_per_atom_of_its_element": {"Y 4d": 0.22, "Ir 5d": 0.37, "B 2p": 0.11}}, "structure": {"cell": {"a": 5.964, "b": 11.581, "c": 3.563}, "sites": [["Y", "4g", 0.1316, 0.1487, 0], ["Ir", "4g", 0.1447, 0.4032, 0], ["B", "4h", 0.0243, 0.6916, 0.5], ["B", "4h", 0.1121, 0.5463, 0.5], ["B", "4h", 0.137, 0.9694, 0.5], ["B", "4h", 0.2094, 0.8126, 0.5]], "relaxed_in": "r²SCAN", "starting_structure": "a calculated one from the Alexandria database"}, "ground_state": {"method": "r²SCAN", "program": "our DFT code", "energy_above_hull_meV_per_atom": 53, "magnetic_order": "none"}, "notes_on_the_results": {"notes": ["Within 1.5 eV of the Fermi level the density of states, per eV and atom and averaged over about 0.1 eV, is highest (0.40) at +1.10 eV. Within 1.5 eV of the Fermi level it is lowest (0.099) at −1.10 eV.", "The remaining notes are on the crystal's structure and ground state.", "The crystal lies 53 meV per atom above another structure of this formula, one built by analogy with a form of YNiB₄, in space group I4/mmm."]}, "run_times": {"this_property": ["Our DFT code, r²SCAN single point with density of states (24 atoms, 180 k-points, 1,188-point k-mesh for the density of states): 33 s on 16 vCPUs (AMD EPYC)."]}}